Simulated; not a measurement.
{"formula": "YNb6Sn6", "space_group": "Immm", "property": "plasma frequency and Fermi velocity", "method": {"name": "r²SCAN", "program": "The DFT code and BoltzTraP2 26.3.1", "known_error": "In our tests on 28 metals, its plasma frequencies missed the measured ones by 13% in the median and were mostly too high, most of all in the magnets Fe and FeSn, at 1.7 and 2.6 times the measured."}, "notes": ["BoltzTraP2 interpolated the bands from 2272 irreducible k-points. The sums over the Fermi surface are at 300 K, without spin–orbit coupling. The plasma frequency is Drude's, unscreened. All electrons are taken to have one mean free path λ, which isn't calculated. Correlations that make electrons heavier are left out."], "caution": "The crystal's structure or ground state is in some doubt; see the notes after the results.", "structure": {"cell": {"a": 5.788, "b": 9.592, "c": 10.014}, "sites": [["Y", "2a", 0, 0, 0], ["Nb", "4h", 0, 0.2473, 0.5], ["Nb", "8k", 0.25, 0.25, 0.25], ["Sn", "4g", 0, 0.3272, 0], ["Sn", "4i", 0, 0, 0.3325], ["Sn", "4j", 0.5, 0, 0.1639]], "relaxed_in": "r²SCAN", "starting_structure": "a calculated one from the Alexandria database"}, "values": {"plasma_frequency_eV": 2.35, "rms_fermi_velocity_1e5_m_per_s": 4.26, "resistivity_times_mean_free_path_1e-16_ohm_m2": 40.5, "lowest_plasma_frequency_eV": 2.27, "highest_plasma_frequency_eV": 2.48, "resistivity_times_mean_free_path_along_best_axis_1e-16_ohm_m2": 34.0, "resistivity_times_mean_free_path_along_worst_axis_1e-16_ohm_m2": 45.3}, "ground_state": {"method": "r²SCAN", "program": "dft", "energy_above_hull_meV_per_atom": 10, "magnetic_order": "none"}, "notes_on_the_results": {"notes": ["The plasma frequency is 2.48 eV along b, 2.28 along a and 2.27 along c, with a root mean square of 2.35. On their own k-mesh, these sums have 0.25 states per eV and atom at the Fermi level.", "The resistivity times λ is 34.0 × 10⁻¹⁶ Ω m² along b, 44.3 along c and 45.3 along a, with a harmonic mean of 40.5.", "The remaining notes are on the crystal's structure and ground state.", "The crystal lies 10 meV per atom above another structure of this formula, a measured one (COD 4328405) in space group P6/mmm."]}, "run_times": {"this_property": ["r²SCAN single point with band energies, 10 runs (13 atoms, 160 k-points): from 8 s (bands at 54 k-points) to 69 s (bands at 1,136 k-points) on 16 vCPUs, summing to 5.3 min.", "BoltzTraP2, band interpolation and Boltzmann transport, 5 runs (13 atoms, 6 bands): from 2 s (54 irreducible k-points) to 25 s (2,272 irreducible k-points) on 4 vCPUs (Intel Xeon), summing to 38 s.", "Together these used 87 vCPU-minutes."]}}